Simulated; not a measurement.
{"formula": "Ti3TaSn2C2", "space_group": "P3m1", "property": "Mössbauer parameters", "of": {"nucleus": "119Sn"}, "method": {"name": "r²SCAN", "program": "dft", "known_error": "In our tests its isomer shifts missed 27 measured ones by 0.12 mm/s on average, and its splittings were typically a quarter off, and too large for tin(II)."}, "notes": ["The parameters are for atoms at rest. Velocities are for the γ ray of 23.87 keV. The splitting has the sign of eQVzz, for the excited level's tabulated quadrupole moment Q of −132 mb (Stone, IAEA, INDC(NDS)-0833, 2021). A site's number counts its element's sites in the structure's order.", "The isomer shift is against CaSnO₃ or SnO₂, from the density at the nucleus by a straight line that is fitted to the measured shifts of 27 sites. How well it ranks similar crystals hasn't been tested.", "Spin–orbit coupling is left out, which can move the gradients at and beside Ta and Sn. In our tests it moved some heavy elements' by next to nothing, and Bi's in Bi₂Se₃ by over half.", "The remaining notes are on the crystal's structure and ground state.", "r²SCAN puts grey tin, the reference for Sn, about 0.1 eV per atom too far below white tin, the metal (against the real difference in Mehl et al., arXiv:2010.07168). So a metal's formation energy can be about 0.1 eV too high for each Sn atom, as our fit to measured intermetallics also finds, with a wide scatter. That changes its energy above the hull only where elemental Sn is a competing phase."], "values": {"sites": {"Sn1": {"isomer_shift_mm_per_s": 1.95, "quadrupole_splitting_mm_per_s": 2.16, "Vzz_1e21_V_per_m2": -26.0, "asymmetry": 0, "Vzz_axis": "along c"}, "Sn2": {"isomer_shift_mm_per_s": 2.02, "quadrupole_splitting_mm_per_s": 2.4, "Vzz_1e21_V_per_m2": -29.0, "asymmetry": 0, "Vzz_axis": "along c"}}, "mean_isomer_shift_mm_per_s": 1.99}, "structure": {"cell": {"a": 3.165, "c": 13.833}, "sites": [["Ti", "1a", 0, 0, 0], ["Ti", "1a", 0, 0, 0.3345], ["Ti", "1b", "1/3", "2/3", 0.495], ["Ta", "1b", "1/3", "2/3", 0.8311], ["Sn", "1a", 0, 0, 0.6616], ["Sn", "1b", "1/3", "2/3", 0.1669], ["C", "1c", "2/3", "1/3", 0.4146], ["C", "1c", "2/3", "1/3", 0.9197]], "relaxed_in": "r²SCAN", "starting_structure": "a calculated one from the Open Quantum Materials Database"}, "ground_state": {"method": "r²SCAN", "program": "dft", "energy_above_hull_meV_per_atom": 24, "magnetic_order": "none"}, "notes_on_the_results": {"notes": ["By Löwdin's projections, Sn1's valence shell holds 1.41 s and 2.88 p electrons, of which the p orbital along the axis of Vzz holds 1.21 electrons, and the two across it 0.84 each on average; Sn2's valence shell holds 1.45 s and 2.93 p electrons, of which the p orbital along the axis of Vzz holds 1.25 electrons, and the two across it 0.84 each on average. These counts move charge from anions to cations, so they compare only between sites with like neighbours, and to about 0.03 electron. In our tests such counts followed large changes of a gradient, but not always those of about 10%. In a few test crystals an s electron was worth about +3.6 mm/s of shift, and a p electron −0.4."]}, "run_times": {"this_property": ["r²SCAN single point with electric field gradients, 2 runs (8 atoms): 14 s (2,000 k-points) and 28 s (3,528 k-points) on 16 vCPUs (AMD EPYC).", "r²SCAN single point (8 atoms, 972 k-points): 35 s on 4 vCPUs (AMD EPYC).", "Together these used 14 vCPU-minutes."]}}